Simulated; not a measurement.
{"formula": "Ba4PtIn", "space_group": "P2_1/m", "property": "relaxed structure and formation energy", "method": {"name": "r²SCAN", "program": "our DFT code", "known_error": "On alloys and other crystals with few anions or none in our tests, it missed measured formation enthalpies by 0.05 eV per atom and volumes by 1.5% on average. Its competing phases and elements may have used any of our builds. Put on one zero, their energies agreed within 0.13 meV per atom in nine of ten, but about one magnetic run in fifty ended in another state."}, "notes": ["A learned potential took the relaxation's first steps, and DFT finished it. No distortion of lower symmetry was looked for, except any that an order of spins or orbitals brings, so the crystal may be unstable against one.", "The values with spin–orbit coupling rest on a further run, with no atom moved. All the others leave it out. In our tests on six compounds, our DFT code and VASP differed by 0.01 eV per atom on average in the coupling's effect on the formation energy.", "The hull is built from a list of measured and predicted phases of these elements, in the same method. Most of those were relaxed by a learned potential and then loosely by DFT, which in a few left the potential's cell as it was.", "In our tests the cohesive energies of 22 transition metals missed by 0.4 eV per atom on average, and a compound carries its elements' errors in proportion.", "The states at the Fermi level are averaged over about 0.1 eV.", "A label such as Ba1 counts that element's sites, in the structure's order.", "The formation energy is relative to bcc Ba, fcc Pt and tetragonal In.", "Our list of phases has no other structure of this formula, so none was compared."], "values": {"formation_energy_eV_per_atom": -0.511, "energy_above_hull_meV_per_atom": 70, "cohesive_energy_eV_per_atom": 3.22, "band_gap_eV": 0.0, "states_at_fermi_level_per_eV_per_atom": 0.88, "unenhanced_sommerfeld_coefficient_mJ_per_K2_per_mol_of_atoms": 2.07, "density_g_per_cm3": 5.78, "volume_Å3_per_atom": 41.17, "magnetic_order": "none", "formation_energy_with_spin_orbit_eV_per_atom": -0.491, "band_gap_with_spin_orbit_eV": 0.0, "states_at_fermi_level_with_spin_orbit_per_eV_per_atom": 0.87, "dimensions_of_bonding": 3, "is_polar": false, "nearest_neighbours_Å": {"Ba–Pt": 3.16, "Ba–In": 3.41}, "neighbours": {"Ba1": "2 Pt at 3.16 and 3.32 Å, 1 In at 3.41 Å and 7 Ba (2 at 4.01, 3 at 4.10 and 2 at 4.15 Å)", "Ba2": "1 Pt at 3.44 Å, 4 In (1 at 3.56, 1 at 3.63 and 2 at 4.40 Å) and 7 Ba at 3.91 to 4.29 Å", "Ba3": "2 Pt at 3.18 and 3.27 Å (92° apart), 3 In (1 at 3.82, 1 at 4.00 and 1 at 4.16 Å) and 7 Ba at 3.91 to 4.29 Å", "Pt": "7 Ba at 3.16 to 3.44 Å", "In": "11 Ba at 3.41 to 4.40 Å"}, "lowest_mixture_of_other_formulas": [{"formula": "Ba2Pt", "space_group": "R-3m", "share_of_atoms": 0.5, "formation_energy_eV_per_atom": -0.723, "structure_is_from": "Alexandria"}, {"formula": "Ba28In11", "space_group": "Imm2", "share_of_atoms": 0.382, "formation_energy_eV_per_atom": -0.395, "structure_is_by_analogy": true}, {"formula": "BaIn", "space_group": "Cmcm", "share_of_atoms": 0.118, "formation_energy_eV_per_atom": -0.579, "structure_is_from": "the Materials Project"}], "energy_above_that_mixture_meV_per_atom": 70}, "structure": {"cell": {"a": 6.237, "b": 8.736, "c": 9.248, "beta": 101.32}, "sites": [["Ba", "2e", 0.1098, 0.25, 0.0533], ["Ba", "2e", 0.7721, 0.25, 0.626], ["Ba", "4f", 0.3503, 0.5207, 0.7597], ["Pt", "2e", 0.5955, 0.25, 0.9561], ["In", "2e", 0.2214, 0.25, 0.429]], "relaxed_in": "r²SCAN", "before_relaxation": {"source": "a calculated one from the Alexandria database", "space_group": "P2_1/m", "cell": {"a": 6.351, "b": 8.707, "c": 9.338, "beta": 101.07}, "sites": [["Ba", "2e", 0.1132, 0.25, 0.0574], ["Ba", "2e", 0.778, 0.25, 0.6265], ["Ba", "4f", 0.3498, 0.5181, 0.7608], ["Pt", "2e", 0.6017, 0.25, 0.9569], ["In", "2e", 0.2275, 0.25, 0.4317]]}}, "notes_on_the_results": {"notes": ["No moments survive from a start with parallel spins."]}, "run_times": {"relaxation_and_ground_state": ["The learned potential PET-MAD, first guess at the structure, which DFT may not use (12 atoms): 15 s on 4 vCPUs (AMD EPYC).", "Our DFT code, r²SCAN single point, 2 runs (12 atoms): 19 s (72 k-points, light settings) and 42 s (24 k-points, spin-polarised) on 4 vCPUs (AMD EPYC).", "Our DFT code, r²SCAN single point (12 atoms, 72 k-points, spin-polarised, light settings): 18 s on 16 vCPUs (AMD EPYC).", "Our DFT code, r²SCAN relaxation, 2 runs (12 atoms): 18 s (180 k-points, 2 steps) and 28 s (90 k-points, 8 steps) on 16 vCPUs (AMD EPYC).", "Our DFT code, r²SCAN single point with band energies (12 atoms, 108 k-points, bands at 171 k-points): 24 s on 16 vCPUs (AMD EPYC).", "Our DFT code, r²SCAN single point with density of states (12 atoms, 40 k-points, 320-point k-mesh for the density of states): 13 s on 16 vCPUs (AMD EPYC).", "Our DFT code, r²SCAN+SOC single point with density of states (12 atoms, 40 k-points, 320-point k-mesh for the density of states): 51 s on 16 vCPUs (AMD EPYC).", "Together these used 46 vCPU-minutes."]}}